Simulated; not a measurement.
{"formula": "Mn2Fe3Ge", "space_group": "I4_1/amd", "property": "optical response and colour of a metal", "method": {"name": "r²SCAN", "program": "dft", "known_error": "In our tests on 21 metals, its reflectance near 633 nm missed the measured one by 4 percentage points in the median, but by 19 to 28 in copper, TiN and AuAl₂, and in an earlier test by 38 in VN."}, "notes": ["The spectrum is that of independent particles, without local fields or spin–orbit coupling. The free electrons' damping isn't calculated, but taken as 0.1 eV. The transitions between bands are smeared by 0.1 eV, and their lifetimes, which would smooth peaks and dips, are left out.", "A reflectance is a flat surface's at normal incidence, and the colour is that of its mirror reflection in daylight. They and ε are means over polarisations. The film is free-standing and has that mean ε, and the sunlight is AM1.5G. The sphere is far smaller than the wavelength, and a value for a range is a mean over photon energy.", "These are the figures of the magnetic order that is given, and can change much with that order. The plasma energy and colour can be far off if the moments are false.", "The lowest plasmon is taken as the first energy at which ε₁ rises through zero with an ε₂ under 2, or under 5 if that zero is sharp. The strongest peak of energy loss can lie far higher. Over 8 eV ε₁ often grazes zero, so the plasmon can be many eV wide, and another zero could have counted. Its energy hasn't been tested against measurement.", "The remaining notes are on the crystal's structure and ground state.", "r²SCAN puts the magnetic metals Cr, Fe and Co too low in energy beside many of their compounds, so one that has been made can seem unstable, most of all where that element is among its competing phases.", "r²SCAN can give a metal moments that are too large, or that the real one lacks, and can choose the wrong order.", "r²SCAN's large moments on Mn made several metals' volumes over 5% too large in our tests."], "caution": "The crystal's structure or ground state is in some doubt; see the notes after the results.", "structure": {"origin_choice": 2, "cell": {"a": 3.636, "c": 22.447}, "sites": [["Mn", "8e", 0, 0.25, 0.209], ["Fe", "4a", 0, 0.75, 0.125], ["Fe", "8e", 0, 0.25, 0.0432], ["Ge", "4b", 0, 0.25, 0.375]], "relaxed_in": "r²SCAN", "starting_structure": "a calculated one from the Alexandria database"}, "values": {"unscreened_plasma_energy_of_free_electrons_eV": 2.3, "polarisation_of_plasmon_and_onset": "none, as they are those of the mean ε", "lowest_plasmon_eV": 17.71, "interband_onset_eV": null, "reflectance_percent": {"450 nm": 56, "550 nm": 60, "633 nm": 62, "650 nm": 62}, "permittivity_at_633_nm": {"ε1": -3.0, "ε2": 30}, "interband_ε2": {"0.5 eV": 64, "0.75 eV": 57, "1 eV": 40, "1.25 eV": 38, "1.5 eV": 38, "2 eV": 29, "3 eV": 16, "5 eV": 8.2}, "plasmonic_quality_−ε1/ε2_at_633_nm": 0.1, "colour_CIELAB": {"L*": 82, "a*": 0, "b*": 4, "C*": 4}, "sunlight_absorbed_by_an_opaque_piece_percent": 39, "daylight_through_a_10_nm_film_percent": 17, "width_of_hyperbolic_range_eV": 0.0, "absorption_of_a_small_sphere_in_water_um2_per_um3": {"400 to 700 nm": 13, "700 to 1350 nm": 3.4}, "mean_interband_ε2_from_800_to_2500_nm": 47}, "ground_state": {"method": "r²SCAN", "program": "dft", "energy_above_hull_meV_per_atom": 85, "magnetic_order": "antiferromagnetic"}, "notes_on_the_results": {"notes": ["The mean ε₁ first rises through zero at 0.29 eV, but with an ε₂ of 99 that is too damped to count as a plasmon. The lowest zero that is sharp, or has little loss, is the plasmon at 17.71 eV.", "The mean ε₂ of the transitions between bands is already over 1 at 0.3 eV, the lowest energy that is looked at, so no onset is given. A clear window, in which it stays under 1 just above the plasmon, is looked for only where the plasmon lies under 5 eV.", "The absorption of a small sphere of it in water has no strong, clear peak between 0.5 and 5 eV, but rises to 63 μm² per μm³ by 5 eV. The sphere's plasmon needs ε₁ near −3.5 and a small ε₂.", "From 6.36 eV to 6.78 eV, ε₁ is negative for one polarisation and positive for another, and that is the widest of several such stretches. But to count as hyperbolic it has to be larger in size than ε₂ in both, and no such range is 0.05 eV wide. Within that stretch it comes nearest at 6.57 eV, where ε is −0.63 + 6.8i across c and 0.57 + 6.3i along c.", "The remaining notes are on the crystal's structure and ground state.", "The crystal's relaxation moved far from the starting structure."]}, "run_times": {"this_property": ["r²SCAN single point with independent-particle optics (12 atoms, 675 k-points, 191 bands, k·p interpolation between the k-points, spin-polarised): 2.1 min on 16 vCPUs (AMD EPYC)."]}}